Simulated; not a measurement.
{"formula": "MgZrRuIr", "space_group": "F-43m", "property": "relaxed structure and formation energy", "method": {"name": "r²SCAN", "program": "dft", "known_error": "On alloys and other crystals with few anions or none in our tests, it missed measured formation enthalpies by 0.05 eV per atom and volumes by 1.5% on average. Its competing phases and elements may have used any of our builds. Put on one zero, their energies agreed within 0.13 meV per atom in nine of ten, but about one magnetic run in fifty ended in another state."}, "notes": ["A learned potential took the relaxation's first steps, and DFT finished it. No distortion of lower symmetry was looked for, except any that an order of spins or orbitals brings, so the crystal may be unstable against one.", "The values with spin–orbit coupling rest on a further run, with no atom moved. All the others leave it out.", "The hull is built from a list of measured and predicted phases of these elements, in the same method. Most of those were relaxed by a learned potential and then loosely by DFT, which in a few left the potential's cell as it was.", "In our tests the cohesive energies of 22 transition metals missed by 0.4 eV per atom on average, and a compound carries its elements' errors in proportion.", "The states at the Fermi level are averaged over about 0.1 eV.", "Our list of phases has no other structure of this formula, so none was compared."], "values": {"formation_energy_eV_per_atom": -0.613, "energy_above_hull_meV_per_atom": 23, "cohesive_energy_eV_per_atom": 5.82, "band_gap_eV": 0.0, "states_at_fermi_level_per_eV_per_atom": 0.6, "unenhanced_sommerfeld_coefficient_mJ_per_K2_per_mol_of_atoms": 1.4, "density_g_per_cm3": 10.53, "volume_Å3_per_atom": 16.12, "magnetic_order": "none", "formation_energy_with_spin_orbit_eV_per_atom": -0.603, "band_gap_with_spin_orbit_eV": 0.0, "states_at_fermi_level_with_spin_orbit_per_eV_per_atom": 0.61, "dimensions_of_bonding": 3, "is_polar": false, "nearest_neighbours_Å": {"Mg–Ir": 2.76, "Mg–Ru": 2.76, "Zr–Ru": 2.76}, "neighbours": {"Mg": "4 Ru at 2.76 Å, 4 Ir at 2.76 Å and 6 Zr at 3.18 Å", "Zr": "4 Ru at 2.76 Å, 4 Ir at 2.76 Å and 6 Mg at 3.18 Å", "Ru": "4 Zr at 2.76 Å, 4 Mg at 2.76 Å and 6 Ir at 3.18 Å", "Ir": "4 Mg at 2.76 Å, 4 Zr at 2.76 Å and 6 Ru at 3.18 Å"}, "lowest_mixture_of_other_formulas": [{"formula": "MgZrIr2", "space_group": "Fm-3m", "share_of_atoms": 0.5, "formation_energy_eV_per_atom": -0.839, "structure_is_from": "the Materials Project"}, {"formula": "MgZr5Ru6", "space_group": "Immm", "share_of_atoms": 0.3, "formation_energy_eV_per_atom": -0.643, "structure_is_from": "Alexandria"}, {"formula": "Mg3Ru2", "space_group": "P4_132", "share_of_atoms": 0.167, "formation_energy_eV_per_atom": -0.138, "structure_is_from": "the Materials Project"}, {"formula": "Ru", "share_of_atoms": 0.033}], "energy_above_that_mixture_meV_per_atom": 23}, "structure": {"cell": {"a": 6.366}, "sites": [["Mg", "4a", 0, 0, 0], ["Zr", "4b", 0.5, 0.5, 0.5], ["Ru", "4c", 0.25, 0.25, 0.25], ["Ir", "4d", 0.75, 0.75, 0.75]], "relaxed_in": "r²SCAN", "before_relaxation": {"source": "a calculated one from the Alexandria database", "space_group": "F-43m", "cell": {"a": 6.414}, "sites": [["Mg", "4a", 0, 0, 0], ["Zr", "4b", 0.5, 0.5, 0.5], ["Ru", "4c", 0.25, 0.25, 0.25], ["Ir", "4d", 0.75, 0.75, 0.75]]}}, "notes_on_the_results": {"notes": ["The formation energy is relative to hcp Mg, ω-Zr (lower in r²SCAN than its usual form), hcp Ru and fcc Ir.", "No lower state came from starting with parallel or opposed spins."]}, "run_times": {"relaxation_and_ground_state": ["The learned potential PET-MAD, first guess at the structure, which DFT may not use (4 atoms): 14 s on 4 vCPUs (AMD EPYC).", "r²SCAN single point, 7 runs: from 5 s (4 atoms, 8×8×8 k-mesh, light settings) to 18 s (8 atoms, 256 k-points, spin-polarised, light settings) on 4 vCPUs (AMD EPYC), summing to 69 s.", "r²SCAN relaxation, 2 runs (4 atoms): 6 s (8×8×8 k-mesh, 2 steps) and 17 s (15×15×15 k-mesh, 4 steps) on 4 vCPUs (AMD EPYC).", "r²SCAN single point with band energies (4 atoms, 9×9×9 k-mesh, bands at 132 k-points): 9 s on 4 vCPUs (AMD EPYC).", "r²SCAN single point with density of states (4 atoms, 13×13×13 k-mesh): 12 s on 4 vCPUs (AMD EPYC).", "r²SCAN+SOC single point with density of states (4 atoms, 13×13×13 k-mesh): 16 s on 16 vCPUs (Intel Xeon).", "Together these used 13 vCPU-minutes."]}}